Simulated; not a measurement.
{"formula": "Mg6RhPd", "space_group": "I4/mmm", "property": "orbital make-up of the electronic states", "method": {"name": "r²SCAN, with Löwdin's projections of the states", "program": "our DFT code", "known_error": "In our tests on 61 crystals, our DFT code and VASP agreed within 0.05 eV on a centre and 1 point on a share nine times in ten, but another choice of orbitals often changes a share by 10 to 60% of itself, and typically moves a centre by 0.1 eV, or by 0.3 for an early metal's d and 0.7 for a metal's p."}, "notes": ["Our DFT code projects the states on free atoms' orbitals, made orthogonal by Löwdin's method, and our own script averages over energy, so counts and shares are approximate.", "A shell's centre is the mean energy of the middle 80% of its filled states, over all its element's atoms, and its marks are the means around their 10% and 90% points. Its count includes its share of the bonds, so a formally empty shell has one too.", "Energies are from the Fermi level, and states are counted down to −12 eV. A shell may have gaps between its marks, so its centre is a mean and needn't be a level. Weight in a distant band can pull a mark far out, and the centre too.", "Densities of states are of both spins, and are converged to about 5%, except beside narrow peaks and in dips. Those at the Fermi level are averaged over about 0.1 eV, so beside a steep edge they take in its tail."], "caution": "Some of these results are doubtful; see the notes after them.", "values": {"filled_shells": {"Rh 4d": {"electrons_per_atom": 9.0, "centre_eV": -2.14, "lower_mark_eV": -3.7, "upper_mark_eV": -1.2}, "Pd 4d": {"electrons_per_atom": 9.7, "centre_eV": -3.39, "lower_mark_eV": -4.3, "upper_mark_eV": -2.1}}, "states_at_the_fermi_level_per_eV_per_atom": 0.34, "mean_states_per_eV_per_atom_in_ranges_from_the_fermi_level": {"−1.5 to 0 eV": 0.4, "−0.3 to 0 eV": 0.32, "0 to 0.3 eV": 0.35, "0 to 1.5 eV": 0.33}, "shares_at_the_fermi_level_percent": {"Rh 4d": 15, "Pd 4d": 6, "the rest": 79}, "states_at_the_fermi_level_per_eV_per_atom_of_its_element": {"Rh 4d": 0.41, "Pd 4d": 0.15}}, "structure": {"cell": {"a": 4.49, "c": 14.803}, "sites": [["Mg", "4e", 0, 0, 0.2455], ["Mg", "8g", 0, 0.5, 0.101], ["Rh", "2a", 0, 0, 0], ["Pd", "2b", 0, 0, 0.5]], "relaxed_in": "r²SCAN", "starting_structure": "a calculated one from the Alexandria database"}, "ground_state": {"method": "r²SCAN", "program": "our DFT code", "energy_above_hull_meV_per_atom": 36, "magnetic_order": "none"}, "notes_on_the_results": {"notes": ["Within 1.5 eV of the Fermi level the density of states, per eV and atom and averaged over about 0.1 eV, is highest (0.68) at the lower end of that range. Within 1.5 eV of the Fermi level it is lowest (0.28) at +0.90 eV.", "The rest of the states lies in shells that aren't named, such as most elements' outer s, or in no orbital, as between the atoms. At the Fermi level it is so large that the named shells are a poor description. Most metals' empty p shells aren't projected on, so their neighbours' counts and shares take in part of that weight."]}, "run_times": {"this_property": ["Our DFT code, r²SCAN single point with density of states (8 atoms, 8×8×8 k-mesh, 15×15×15 k-mesh for the density of states): 14 s on 16 vCPUs (AMD EPYC)."]}}